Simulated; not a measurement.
{"formula": "Cs2NpI2Br4", "space_group": "I4/mmm", "property": "Bader charges", "method": {"name": "r²SCAN+U (U = 1 eV on Np), with Bader's analysis of the density", "program": "our DFT code", "known_error": "In our tests on over 100 crystals, our DFT code's and VASP's mean charges of an element differed by 0.01 e in the median, and by about 0.3 e at most, in perchlorates, where our DFT code's match a calculation with all the electrons."}, "notes": ["A Bader charge is not an oxidation state: in a salt it's usually smaller, and in an alloy it also counts how the atoms share the space.", "Our own script averages the atoms' charges, and gives any maximum of the density on a bond between two like atoms of a non-metal or metalloid to those atoms.", "The values leave out spin–orbit coupling.", "The remaining notes are on the crystal's structure and ground state.", "The ground state's moments on neptunium are the spins alone, without the orbital moments that spin–orbit coupling brings. The real moments on neptunium, and their order, may be quite different, or they may vanish.", "With spin–orbit coupling a gap in r²SCAN+U is usually too narrow, so it needn't be nearer the real one than the gap without.", "r²SCAN+U can choose the wrong magnetic order, or give one to a crystal that really has none."], "structure": {"cell": {"a": 8.127, "c": 11.562}, "sites": [["Cs", "4d", 0, 0.5, 0.25], ["Np", "2a", 0, 0, 0], ["I", "4e", 0, 0, 0.2605], ["Br", "8h", 0.2404, 0.2404, 0]], "relaxed_in": "r²SCAN+U (U = 1 eV on Np)", "starting_structure": "a calculated one from the Alexandria database"}, "values": {"mean_charges_e": {"Cs": 0.87, "Np": 2.08, "I": -0.6, "Br": -0.66}, "mean_basin_volumes_Å3": {"Cs": 42.1, "Np": 19.9, "I": 52.1, "Br": 42.7}}, "ground_state": {"method": "r²SCAN+U", "program": "our DFT code", "energy_above_hull_meV_per_atom": 4, "magnetic_order": "antiferromagnetic"}, "notes_on_the_results": {"notes": ["The remaining notes are on the crystal's structure and ground state.", "The spins lie 8.1 Å or more apart and hardly couple, so they would be paramagnetic at all but the lowest temperatures."]}, "run_times": {"this_property": ["Our DFT code, r²SCAN+U single point with Bader charges (18 atoms, 64 k-points, spin-polarised): 34 s on 16 vCPUs (Intel Xeon)."]}}